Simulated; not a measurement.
{"formula": "BaMoO4", "space_group": "I4_1/a", "property": "the optical frequencies, with the atoms that move in each", "method": {"name": "lattice dynamics at Γ, starting from the crystal as relaxed in HSEsol", "program": "our DFT code", "run_in": "HSEsol", "as_run": ["Our DFT code calculated the vibrations at Γ by perturbation theory in HSEsol, for the relaxed crystal. The force constants come from a coarser k-mesh than usual, and are corrected by the change that r²SCAN shows between the two."], "in_general": "The harmonic frequencies at the zone centre of the primitive cell are calculated in the ground state's own method and magnetic order, for a metal or an insulator. They leave out the longitudinal shift, anharmonicity and the rest of the zone, so they can't show that a crystal is stable. Against 15 or more crystals' measurements, r²SCAN's and HSE06's highest frequency was typically 2 or 3% off, more if soft. Our DFT code gives the force constants, or VASP the forces on displaced atoms, from which our own scripts take them. The scripts impose the crystal's symmetry and the acoustic sum rule, and find the modes."}, "notes": ["Our DFT code calculated the vibrations at Γ by perturbation theory in HSEsol, for the relaxed crystal. The force constants come from a coarser k-mesh than usual, and are corrected by the change that r²SCAN shows between the two."], "structure": {"origin_choice": 2, "cell": {"a": 5.559, "c": 12.59}, "sites": [["Ba", "4a", 0, 0.25, 0.125], ["Mo", "4b", 0, 0.25, 0.625], ["O", "16f", 0.1213, 0.0179, 0.7026]], "relaxed_in": "HSEsol", "starting_structure": "a measured one from the Crystallography Open Database"}, "values": {"lowest_optical_vibration_at_Γ_in_cm⁻¹": 78, "highest_vibration_at_Γ_without_the_longitudinal_shift_in_cm⁻¹": 948}, "notes_on_the_results": {"notes": ["Optical vibrations at Γ in cm⁻¹, each with the element that has the largest share of its kinetic energy: 78 (54% Mo), 83 (×2, 68% Ba), 104 (×2, 64% O), 112 (×2, 39% Mo), 129 (53% Ba), 136 (76% Ba), 144 (×2, 55% O), 153 (100% O), 198 (×2, 84% O), 207 (100% O), 287 (86% O), 325 (×2, 82% O), 329 (100% O), 331 (100% O), 358 (92% O), 369 (×2, 88% O), 381 (97% O), 385 (100% O), 825 (×2, 78% O), 828 (81% O), 841 (×2, 78% O), 871 (78% O), 947 (100% O), 948 (100% O). In a polar crystal these are the transverse frequencies.", "Each element's frequency in cm⁻¹, if one of its atoms moved in every primitive cell, all in step, with the other atoms held, as a root mean square over sites and directions: Ba 103, Mo 420 and O 516. The root mean square of all the frequencies at Γ, with the three acoustic ones as zero, is 457 cm⁻¹."]}, "run_times": {"this_calculation": ["Our DFT code, HSEsol DFPT Γ-point phonons with their ground state (12 atoms, 3×3×3 k-mesh): 4.9 min on 16 vCPUs (Intel Xeon).", "Our DFT code, r²SCAN DFPT Γ-point phonons with their ground state, 2 runs (12 atoms): 42 s (3×3×3 k-mesh) and 95 s (4×4×4 k-mesh) on 16 vCPUs (Intel Xeon).", "Together these used 1.9 vCPU-hours."]}}